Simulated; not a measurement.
{"property": "capture of carriers at a defect's level", "host": "β-Ga₂O₃", "formula": "Ga2O3", "space_group": "C2/m", "defect": "a vacancy of O next to an interstitial H", "symbol": "v_O–H_i", "level": "(+2/+1)", "lies_on": "site 1 of O's 3 kinds (3 Ga at a mean 1.91 Å in the crystal)", "method": "Every value is calculated by DFT, and not measured, in our plane-wave PAW DFT code. Each is under its method's name: the screened hybrid HSE06; DD-r²SCAN, which is r²SCAN with a share of 1/ε∞ = 0.265 of unscreened exact exchange; the middle-range hybrid HISS; or plain r²SCAN, whose gap is too narrow. The cell has 170 sites, on r²SCAN's lattice, with one mean-value k-point and smooth cutoffs centred on 510 eV (HSE06 and HISS) and 540 eV (DD-r²SCAN and r²SCAN). Each charge's start came from a search of many sites, shapes and spins in r²SCAN and HSE06, on an earlier build. HSE06 relaxed those starts. To find two states that a downhill path joins, one charge's structure is then given the other charge and relaxed. Each method relaxed both states at those spins, and followed each along the line through the minima, with closed shells kept unpolarised. Lower electronic states were searched for at both minima's structures, and not at the other points. The points take a looser SCF tolerance than the default, which moved a test's energy by under 0.2 meV. Where the carrier leaves its orbital on the defect, the difference of the two curves is extended as a straight line. Levels have Kumagai and Oba's correction (Phys. Rev. B 89, 195205), and count from that method's own band edges. The ions beyond the cell are added, as a second vibration that a point charge displaces, to the relaxation energies, Huang–Rhys factors, light, barriers and cross-sections. Cross-sections follow Alkauskas, Yan and Van de Walle (Phys. Rev. B 90, 075202), on each method's anharmonic curves. All take HSE06's electron–phonon coupling with the bands within 26 meV of the edge, uncorrected for the cell's charge, and a point charge's Sommerfeld factor at HSE06's harmonic mean mass. That analysis is by our own code. There is no spin–orbit coupling, dispersion term, vibrational entropy or narrowing of the gap by vibrations.", "lab_check": {"result": "This kind missed most of the marks that were set before it was compared with measurements. Only its levels passed. The figures are HSE06's, mostly for Si, Ge and GaN, and no gate oxide or silicon nitride was checked.", "levels": "Passed in HSE06 and DD-r²SCAN, and missed in the other two. 55 of 57 were found, and missed by 0.13 eV on average (10% of the gap), and by up to 0.67. DD-r²SCAN's missed by 0.13, HISS's by 0.18 and r²SCAN's by 0.28. Differences within a host missed by 0.14 eV, which is 90% of their mean size, though those over 0.2 eV had the right sign in 93% of pairs. The only three in oxides (Ga₂O₃ and ZnO) were all about 0.4 eV too shallow (34 to 71% of their depth). HSE06's gaps of GaN and AlN are 8% too narrow, and the other hybrids' 5 to 16% too wide. Oxides' gaps may be further off.", "relaxation_energies": "Missed. 20 were too large by 0.17 eV on average (53% of the measured mean), as an offset and not a factor, and the other hybrids' were larger still. In GaN about 0.07 eV of that comes from how the measured ones are defined. Changes within a host were good to 28%, and those over 0.1 eV had the right sign in 96% of pairs. Ten phonon energies were 37% too low, largely as they leave out the ions beyond the cell.", "light": "Missed. All 16 energies were too low, by 0.45 eV on average (17%; DD-r²SCAN's missed by 12% and HISS's by 11%) and by up to 1.3 in ZnO, though changes over 0.2 eV within a host all had the right sign. Ten widths in GaN were within 11% on average, but their order was unreliable.", "cross_sections": "Missed badly. 30 of 44 got a value. The 16 that release under three times their relaxation energy were off by a median factor of 10, and by up to 10⁵. The other 14 were off by a median factor of about 6,000, and by up to 10¹⁰ or more, nearly all too low, as were all 7 at attractive centres.", "barriers": "Missed. The cross-sections' own had a value for only 11, which missed by 0.02 eV on average, or as much as their size. Of the 16 classical barriers on the curves, 8 were under 0.1 eV, and the rest were 0.12 to 2.3 eV. So a high barrier or a small cross-section here doesn't show that the real capture is slow."}, "known_error": "A random sample, of 69 levels of 25 defects, was repeated in HSE06 in a cell about twice as large, at one k-point. In gaps over 2 eV the levels moved by 0.3% of the gap on average, the relaxation energies by 1.5% of their mean and the barriers by 5% of theirs. In narrower gaps those were 1.3%, 7% and 27%, the last mostly in a few cases. Cross-sections typically moved under twofold, but at worst by over 10⁵ (in Ge). By the later, fuller set of those repeats, about one in nine distances between the minima, and one in seven Huang–Rhys factors, moved by 10% or more. Searching 26 crossings in all coordinates changed their barriers by about 20% of their mean, and lowered 5 by over 0.1 eV. In a small cell, VASP's HSE06 repeated 172 sums of the two relaxation energies to 0.3% of their mean in the wider gaps, and to 0.5% in the narrower. In one more it ended in another electronic state, and was 55% higher. A barrier that rests on an extended curve is rough. Searching 61 defects again, with three times the random moves, found a lower state at 7 of their 183 stable charges (4%).", "definitions": "Q is the mass-weighted distance along the straight line from the higher charge's minimum (x = 0) to the lower's (x = 1). A charge's relaxation energy is its energy at the other's structure above its own minimum. Its phonon energy is from the cell's curvature along Q about that minimum, and its Huang–Rhys factor counts the phonons in its relaxation. A barrier on the curves is the least classical energy at which the two states meet, with the carrier at its band's edge. Tunnelling or a crossing off the line can make a real activation energy far lower, and a repulsive centre's field adds to it. Marcus's is (released − λ)²/4λ, for the mean relaxation energy λ, where the two are within twofold. A capture is inverted if it releases more than the final charge's relaxation energy. Light's energies are vertical ones, between the level and that band's edge. They're given where they lie in the gap and both charges keep the carrier on the defect, and don't show that it glows. A width is at half height, for a Gaussian. It takes one vibration along the line for all those in the cell, and so is narrower than they would give wherever soft and stiff ones both take part. A cross-section is for direct capture by many phonons alone, into one final structure, and is the coefficient over √(3kT/m), with the density-of-states mass. It leaves out capture through excited or hydrogen-like states, other vibrations, Auger capture and light, so a real one can be far larger. The carrier is taken to be in its band, though many oxides trap holes by themselves. A host's atom between the sites, with an empty site beside it, has sometimes just swung aside by about 1 Å, with its bonds whole. A small v is a vacancy.", "notes_with_values_in_HSE06_unless_they_name_another_method": ["In this host HSE06 traps a hole with no defect, about 0.24 eV from its band's edge. So a defect binds one only by as much as its level is deeper than that.", "Some of these results are doubtful; see the notes after them."], "band_gap_eV": {"HSE06": 4.21, "DD-r²SCAN": 5.54, "HISS": 5.39, "r²SCAN": 3.02}, "level_above_valence_band_eV": {"HSE06": 0.03, "DD-r²SCAN": 0.69, "HISS": 0.47}, "distance_between_the_minima_u½Å": {"HSE06": 2.47, "DD-r²SCAN": 2.76, "HISS": 2.91}, "longest_move_of_an_atom_Å": {"HSE06": 0.27, "DD-r²SCAN": 0.26, "HISS": 0.24}, "part_of_each_relaxation_energy_from_ions_beyond_the_cell_eV": 0.3, "states": [{"charge": 2, "net_spin_μB": 1, "structure_in_HSE06": "One H lies between the sites, with 1 Ga at 1.60 Å. A 3-fold site of O is empty, 0.32 Å from the H.", "relaxation_is_a_rough_one_from_an_extended_curve_in": "HSE06, DD-r²SCAN and HISS", "relaxation_energy_eV": {"HSE06": 1.09, "DD-r²SCAN": 1.17, "HISS": 1.29}, "phonon_energy_meV": {"HSE06": 35, "DD-r²SCAN": 33, "HISS": 32}, "Huang_Rhys_factor": {"HSE06": 26.0, "DD-r²SCAN": 30.0, "HISS": 35.0}}, {"charge": 1, "net_spin_μB": 0, "structure_in_HSE06": "One H lies on a 3-fold site of O, with 1 Ga at 1.63 Å.", "relaxation_energy_eV": {"HSE06": 1.45, "DD-r²SCAN": 1.52, "HISS": 1.58}, "phonon_energy_meV": {"HSE06": 38, "DD-r²SCAN": 38, "HISS": 37}, "Huang_Rhys_factor": {"HSE06": 34.0, "DD-r²SCAN": 36.0, "HISS": 38.0}}], "electron_capture": {"reaction": "v_O–H_i(+2) + e⁻ → v_O–H_i(+1)", "centre": "attractive", "energy_released_eV": {"HSE06": 4.18, "DD-r²SCAN": 4.85, "HISS": 4.92}, "Marcus's_barrier_eV": {"HSE06": 1.66, "DD-r²SCAN": 2.3, "HISS": 2.11}, "emitted_light_eV": {"HSE06": 2.73, "DD-r²SCAN": 3.34, "HISS": 3.34}, "its_width_at_0_K_eV": {"HSE06": 0.68, "DD-r²SCAN": 0.63, "HISS": 0.63}, "doubts_on_the_cross_section": "An attractive centre often captures much faster through its hydrogen-like states.", "direct_multiphonon_cross_section_at_300_K_cm²": {"HSE06": 2.7e-23, "DD-r²SCAN": "under 1e-24", "HISS": "under 1e-24"}, "in_HSE06": {"coupling_eV_per_u½Å": 0.034, "coupling_taken_at": "v_O–H_i(+2)", "Sommerfeld_factor_at_300_K": 15.0, "coefficient_at_300_K_cm³_per_s": 6e-16, "cross_section_cm²": {"150 K": "under 1e-24", "450 K": 9.9e-22}, "its_activation_energy_near_300_K_eV": 0.21}}, "hole_capture": {"reaction": "v_O–H_i(+1) + h⁺ → v_O–H_i(+2)", "centre": "repulsive", "energy_released_eV": {"HSE06": 0.03, "DD-r²SCAN": 0.69, "HISS": 0.47}, "barrier_rests_on_an_extended_curve_in": "HSE06 and DD-r²SCAN", "barrier_on_the_curves_eV": {"DD-r²SCAN": 0.06}, "Marcus's_barrier_eV": {"HSE06": 0.3, "DD-r²SCAN": 0.08, "HISS": 0.16}, "absorbed_light_that_frees_the_carrier_eV": {"HSE06": 1.48, "DD-r²SCAN": 2.2, "HISS": 2.05}, "doubts_on_the_cross_section": "A point charge overstates the repulsion of so heavy or weakly screened a carrier.", "direct_multiphonon_cross_section_at_300_K_cm²": {"HSE06": 6.7e-24, "DD-r²SCAN": 4.4e-20, "HISS": 1.4e-21}, "its_range_among_the_hybrids_in_decades": 3.8, "in_HSE06": {"coupling_eV_per_u½Å": 0.029, "coupling_taken_at": "v_O–H_i(+2)", "Sommerfeld_factor_at_300_K": 1.4e-05, "coefficient_at_300_K_cm³_per_s": 4e-17, "cross_section_cm²": {"150 K": "under 1e-24", "450 K": 5.1e-22}, "its_activation_energy_near_300_K_eV": 0.31}}, "agreement_between_methods": {"the_level_lies": {"in the gap's lower half": "HSE06, DD-r²SCAN and HISS"}, "the_lower_barrier_on_the_curves_is": {"the hole's": "HSE06, DD-r²SCAN and HISS"}, "the_electron's_capture_is": {"inverted": "HSE06, DD-r²SCAN and HISS"}, "the_hole's_capture_is": {"not inverted": "HSE06, DD-r²SCAN and HISS"}, "range_of_λ_among_the_hybrids_as_percent_of_its_mean": 12}, "atoms_in_HSE06": {"orbital_that_takes_the_carrier": "By Löwdin's projections at x = 0.5 and one k-point, which can make like atoms differ, it has 39% on O2 (mostly p) and 36% on O1 (mostly p), and 10% on the half of the atoms that is furthest from the defect.", "bonds_and_near_distances_that_change_most_Å_from_+2_to_+1": ["O1–O2 2.31 → 2.81", "Ga6–O2 2.067 → 1.936", "Ga5–O1 2.058 → 1.947", "Ga8–O2 1.912 → 1.836", "O2–Ga7 1.909 → 1.833", "O1–Ga4 1.909 → 1.836", "Ga1–O1 1.899 → 1.830", "Ga3–Ga1 3.565 → 3.512", "Ga1–Ga2 3.569 → 3.519"], "shortest_distances_between_a_vacancy's_neighbours_Å": ["Ga–Ga 3.34 → 3.32 (3.04 in the perfect crystal)", "Ga–Ga 3.57 → 3.51 (3.30 in the perfect crystal)", "Ga–Ga 3.57 → 3.52 (3.30 in the perfect crystal)"], "columns": "atom | place at x = 0, in Å from the defect's middle | move to x = 1, in Å | moments at x = 0 and 1, in μB | Bader charges likewise", "nearest_atoms": ["H1 | 0.00 0.06 -0.15 | 0.03 -0.12 0.06 | 0.01 0.00 | -0.46 -0.49", "Ga1 | -0.42 -0.09 -1.68 | -0.04 0.02 0.04 | 0.01 0.00 | 1.79 1.81", "Ga2 | -0.41 1.60 1.46 | 0.00 0.00 -0.01 | 0.00 0.00 | 2.01 2.00", "Ga3 | -0.42 -1.74 1.48 | 0.01 0.02 -0.03 | 0.00 0.00 | 2.01 2.00", "O1 | -1.40 1.47 -2.17 | -0.06 -0.02 0.27 | 0.43 0.00 | -1.05 -1.33", "Ga4 | -0.42 3.02 -1.63 | -0.04 -0.04 0.02 | 0.01 0.00 | 1.98 1.98", "Ga5 | -3.45 1.47 -2.27 | 0.08 -0.01 0.03 | 0.00 0.00 | 2.05 2.05", "Ga6 | 1.12 1.45 -4.32 | -0.09 0.00 -0.02 | 0.00 0.00 | 2.05 2.05", "O2 | -0.94 1.46 -4.43 | 0.07 0.00 -0.22 | 0.47 0.00 | -1.03 -1.34", "Ga7 | -1.92 -0.10 -4.93 | 0.05 0.05 -0.01 | 0.01 0.00 | 1.98 1.98", "Ga8 | -1.92 3.03 -4.93 | 0.06 -0.05 -0.02 | 0.01 0.00 | 1.98 1.98"]}, "curves_in_HSE06": {"columns": "x | Q in u½Å | the cell's energy in eV above its own minimum, of v_O–H_i(+2) | of v_O–H_i(+1). Brackets mark a point that the curve leaves out, as one charge's electrons are changing their state there or before it, and a dash one that wasn't obtained.", "points": ["-1.34 | -3.31 | 2.650 | (7.491)", "-1.06 | -2.61 | 1.454 | 5.844", "-0.75 | -1.85 | 0.644 | 4.019", "-0.42 | -1.05 | 0.183 | 2.501", "0.00 | 0.00 | 0.000 | 1.152", "0.25 | 0.62 | 0.051 | 0.627", "0.50 | 1.23 | 0.185 | 0.270", "0.75 | 1.85 | (0.346) | 0.066", "1.00 | 2.47 | (0.397) | 0.000", "1.36 | 3.36 | (0.516) | 0.131", "1.78 | 4.39 | (0.944) | 0.587", "2.22 | 5.47 | – | 1.387", "2.69 | 6.64 | – | 2.588"]}, "host_crystal": {"primitive_cell_Å": ["0.0000 3.0398 0.0000", "-1.3888 0.0000 5.6410", "6.1283 -1.5199 0.0022"], "supercell_matrix": [[-2, -2, -1], [-4, 1, 0], [1, -1, -2]], "nearest_image_Å": 12.6, "means_over_directions_in_r²SCAN": {"optical_permittivity": 3.78, "static_permittivity": 11.0, "mean_longitudinal_optical_phonon_meV": 80}, "masses_of_one_band_and_valley_in_HSE06": {"electron": {"density_of_states": 0.27, "harmonic_mean": 0.27}, "hole": {"density_of_states": 3.7, "harmonic_mean": 3.6}}}, "notes_on_the_results": {"notes_with_values_in_HSE06_unless_they_name_another_method": ["This v_O–H_i(+2) lies 1.47 eV above the lowest that was found at that charge, and so is metastable. The level between the two charges' lowest states is at 1.50 eV from the valence band's edge.", "v_O–H_i(+2) is never the lowest charge (a negative U), by at least 0.77 eV: +3 and +1 are equal at 2.27 eV from the valence band's edge, though their lowest states and its own aren't all on one kind of site.", "In the search for starts this pair at +2 lay above its separated parts at every Fermi level, so there it isn't bound, and would last only while they can't move.", "In r²SCAN a carrier spread over the cell on relaxing, so there are no values."]}, "run_times": ["HSE06 relaxation and search for lower electronic states in our DFT code, 4 runs (170 atoms): 23 to 42 s each on one H200.", "HSE06 in our DFT code: both charges' relaxations, the points of both curves, and the searches for lower electronic states (170 atoms): 185 s on one H200.", "HSE06 relaxation of the perfect supercell, and band edges in the primitive cell, in our DFT code (170 atoms): 19 s on one H200.", "HSE06 electron–phonon couplings with the band edges in our DFT code (170 atoms): 119 s on one H100.", "DD-r²SCAN in our DFT code: both charges' relaxations, the points of both curves, and the searches for lower electronic states (170 atoms): 287 s on one H200.", "DD-r²SCAN relaxation of the perfect supercell, and band edges in the primitive cell, in our DFT code (170 atoms): 17 s on one H200.", "HISS in our DFT code: both charges' relaxations, the points of both curves, and the searches for lower electronic states (170 atoms): 271 s on one H200.", "HISS relaxation of the perfect supercell, and band edges in the primitive cell, in our DFT code (170 atoms): 51 s on one H200.", "r²SCAN in our DFT code: both charges' relaxations, the points of both curves, and the searches for lower electronic states (170 atoms): 495 s on 32 vCPUs (AMD EPYC).", "r²SCAN relaxation of the perfect supercell, and band edges in the primitive cell, in our DFT code (170 atoms): 20 s on 32 vCPUs (AMD EPYC)."]}